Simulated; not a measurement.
{"formula": "Na4YSc3Se8", "space_group": "R-3m", "property": "electric field gradients and quadrupole couplings", "method": {"name": "r²SCAN", "program": "dft", "known_error": "In our tests on 74 crystals, 83 quadrupole couplings of various elements lay typically 10% from the measured ones, and within 25% four times in five, though small ones can be far off."}, "notes": ["The gradients are for atoms at rest. Vzz is the tensor's principal value of largest size. A coupling is the size of eQVzz/h, for the isotope's tabulated quadrupole moment Q (Stone, IAEA, INDC(NDS)-0833, 2021). A site's number counts its element's sites in the structure's order.", "The remaining notes are on the crystal's structure and ground state.", "The gap in r²SCAN is typically 20 to 30% too narrow, by our tests."], "structure": {"cell": {"a": 7.962, "c": 20.681}, "sites": [["Na", "3a", 0, 0, 0], ["Na", "9e", 0.5, 0, 0], ["Y", "3b", 0, 0, 0.5], ["Sc", "9d", 0.5, 0, 0.5], ["Se", "6c", 0, 0, 0.2393], ["Se", "18h", 0.1614, 0.8386, 0.0921]], "relaxed_in": "r²SCAN", "starting_structure": "a calculated one from the Alexandria database"}, "values": {"sites": {"Na1": {"Vzz_1e21_V_per_m2": -0.26, "asymmetry": 0.0, "Vzz_axis": "along c", "isotope": "23Na", "quadrupole_coupling_size_MHz": 0.648, "highest_NQR_line_MHz": 0.324}, "Na2": {"Vzz_1e21_V_per_m2": -0.195, "asymmetry": 0.24, "Vzz_axis": "at 45° to its shortest bond (to Se)", "isotope": "23Na", "quadrupole_coupling_size_MHz": 0.49, "highest_NQR_line_MHz": 0.247}, "Y": {"Vzz_1e21_V_per_m2": 0.84, "asymmetry": 0.0}, "Sc": {"Vzz_1e21_V_per_m2": -0.32, "asymmetry": 0.57, "isotope": "45Sc", "quadrupole_coupling_size_MHz": 1.68, "highest_NQR_line_MHz": 0.348}, "Se1": {"Vzz_1e21_V_per_m2": -1.09, "asymmetry": 0.0}, "Se2": {"Vzz_1e21_V_per_m2": -4.06, "asymmetry": 0.21}}}, "ground_state": {"method": "r²SCAN", "program": "dft", "energy_above_hull_meV_per_atom": 8, "magnetic_order": "none"}, "run_times": {"this_property": ["r²SCAN single point with electric field gradients (16 atoms, 5×5×5 k-mesh): 24 s on 4 vCPUs (Intel Xeon)."]}}